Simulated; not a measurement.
{"reaction": "GeF4(OH2) → GeF4 + H2O", "what": "Loss of OH2 from aquatetrafluorogermanium as a neutral molecule, in the gas", "ligands": {"OH2": "aqua"}, "about": "Each species is calculated as one uncharged molecule in vacuum, in its lowest form found, whatever its form in a real solid, liquid or vapour. Molecules are chosen to fill series, and some have never been made.", "series": ["Loss of OH2 from MF4(OH2) as a neutral molecule, in the gas", "Loss of L from GeF4L as a neutral molecule, in the gas"], "method": {"program": "The DFT code, in Gaussian basis sets, with all electrons and scalar relativity (X2C).", "structures": "Shapes, conformers and spins were searched with the learned potential OrbMol-v2. The lowest few of each spin were then relaxed in PBE0-D3(BJ), which also gave the harmonic vibrations. That used x2c-TZVPPall on C and H, and the energies' basis on other atoms.", "energies": "Single points on those structures, each with a search for lower electronic states, in x2c-TZVPPall (quadruple zeta from K on) with added diffuse functions, and with no counterpoise correction. Open shells are unrestricted, and so is a singlet where that lowers it. Each species has the spin that is lowest in ωB97M-V, which is the main method. ωB97M(2) is a double hybrid.", "CCSD(T)": "On restricted Hartree–Fock orbitals, in x2c-TZVPPall, plus MP2's change on going to x2c-QZVPPall with added diffuse functions. Hf to Hg instead have cc-pwCVTZ-PP and cc-pwCVQZ-PP, with core potentials. The valence is correlated, with any shells just under it, and the rest is frozen. It isn't extrapolated to a complete basis.", "thermal_terms": "An ideal gas at 1 bar, of rigid rotors with PBE0-D3(BJ)'s unscaled harmonic vibrations. The entropy of modes under about 100 cm⁻¹ is damped by Grimme's formula. Only one conformer counts, so entropies and free energies of floppy molecules are rough. All the methods share these terms, and the spin–orbit shift.", "charges_and_bond_orders": "Intrinsic charges and spin populations come from the DFT code's own form of intrinsic atomic orbitals, and bond orders are Wiberg–Mayer indices in similar orbitals.", "spin_orbit_coupling": "Only degenerate radicals' first-order lowering is counted, from their PBE0 orbitals, or for a free atom from the DFT code's built-in PBE atom."}, "check_against_measurements": "This reaction counts as unchecked, as the check had too few cases like it. On 25 measured binding enthalpies of neutral ligands (mostly CO on transition metals, and amines and ethers on group 13), ωB97M-V is off by a mean of 13 kJ/mol (12%), and misses the marks that were set beforehand.", "check_of_the_search": "Of 139 random reactions that were searched again, with 2.5 times the effort and other random starts, 0 of 263 species and 2 of 32 saddles came out over 4 kJ/mol lower. The largest fall in a barrier was 41 kJ/mol (13%). The reaction enthalpies moved by a mean of 0.1 kJ/mol (0.04%). That leaves out 1 whose repeat hadn't ended.", "products_less_reactants": {"enthalpy_at_298_K_kJ_per_mol": {"ωB97M-V": 31.0, "PBE0-D3(BJ)": 27.3, "r²SCAN-D4": 34.6, "ωB97M(2)": 27.0, "CCSD(T)": 24.4}, "agreement": "The 5 values agree on its sign. They span 10 kJ/mol, or 33% of ωB97M-V's.", "its_parts_kJ_per_mol": {"ωB97M-V electronic energy": 38.1, "spin–orbit shift": 0.0, "PBE0-D3(BJ) zero-point energy": -9.7, "heating to 298 K": 2.6}, "PBE0-D3(BJ)_entropy_at_298_K_J_per_mol_K": 117, "ωB97M-V_Gibbs_energy_at_1_bar_kJ_per_mol": {"298 K": -4, "500 K": -28, "700 K": -51}, "D3(BJ)_dispersion's_part_of_PBE0's_value_kJ_per_mol": 4.6}, "the_broken_bond_in_PBE0-D3(BJ)": {"ligand": "OH2", "distances_Å": {"Ge–O": 2.259}, "bond_order": 0.23, "relaxed_force_constant_N_per_m": 27, "ligand's_intrinsic_charge_e": 0.15, "ligand's_Bader_charge_e": 0.08, "electronic_energy_to_part_the_unrelaxed_fragments_kJ_per_mol": 69, "their_relaxation_afterwards_kJ_per_mol": {"the rest": -34, "the ligand": 0}}, "ceilings_on_the_rate": {"method": "A rough ceiling, as no path was searched: the equilibrium constant, times the rate at which the two products would rejoin if every collision of hard spheres 5 Å across did so, and at most kT/h. A barrier to rejoining, a change of spin or the need to line up makes the real rate lower, perhaps by powers of ten. It's the forward rate alone, in the high-pressure limit, so a small molecule at a reactor's pressure can be far slower, and a surface far faster. The rates aren't checked against measurements, and an error of 10 kJ/mol changes one 8-fold at 300 °C. The methods share their entropies, whose error can be tenfold too, and isn't in the spread.", "200 °C": {"log10_of_the_rate_per_s": {"ωB97M-V": 12.7, "PBE0-D3(BJ)": 13.0, "r²SCAN-D4": 12.3, "ωB97M(2)": 13.0, "CCSD(T)": 13.0}, "spread_across_methods_in_powers_of_ten": 0.7, "at the cap that kT/h sets": ["PBE0-D3(BJ)", "ωB97M(2)", "CCSD(T)"], "in_ωB97M-V": {"set_by": "the products' parting", "ΔH_kJ_per_mol": 29, "log10_of_the_prefactor_of_exp(−ΔH/RT)_per_s": 15.9}}, "300 °C": {"log10_of_the_rate_per_s": {"ωB97M-V": 13.1, "PBE0-D3(BJ)": 13.1, "r²SCAN-D4": 12.9, "ωB97M(2)": 13.1, "CCSD(T)": 13.1}, "spread_across_methods_in_powers_of_ten": 0.2, "at the cap that kT/h sets": ["ωB97M-V", "PBE0-D3(BJ)", "ωB97M(2)", "CCSD(T)"]}, "400 °C": "In every method it's at the cap that kT/h sets, 10^13.1 per s, so the energies don't limit it."}, "species": [{"species": "GeF4(OH2)", "name": "aquatetrafluorogermanium", "formula": "H2F4GeO", "spin": "singlet", "starts_relaxed": {"by the learned potential": 40, "by DFT, until clearly higher": 4}, "in_PBE0-D3(BJ)": {"bonds_to_the_centre": [{"ligand": "F", "count": 1, "distances_Å": {"Ge–F": 1.694}, "bond_order": 0.7, "relaxed_force_constant_N_per_m": 501, "ligand's_intrinsic_charge_e": -0.52}, {"ligand": "F", "count": 3, "distances_Å": {"Ge–F": 1.709}, "bond_order": 0.67, "relaxed_force_constant_N_per_m": 439, "ligand's_intrinsic_charge_e": -0.54}, {"ligand": "OH2", "count": 1, "distances_Å": {"Ge–O": 2.259}, "bond_order": 0.23, "relaxed_force_constant_N_per_m": 27, "ligand's_intrinsic_charge_e": 0.15}], "angles_degrees": {"F–Ge–F": [100, 101, 116, 117], "F–Ge–O": [79, 82, 177]}, "centre's_charge_e": {"intrinsic": 1.98, "Bader": 2.73}, "dipole_moment_D": 4.44, "highest_filled_level_eV": -11.06, "orbital_gap_eV": 9.49, "zero_point_energy_kJ_per_mol": 92.1, "entropy_at_298_K_J_per_mol_K": 375, "strongest_harmonic_infrared_bands_[cm⁻¹,km/mol]": [[509, 264], [738, 104], [760, 133], [777, 129], [3921, 138]], "atoms_Å": "Ge 0.000 0.000 0.000; F 1.562 0.539 -0.373; F -0.336 -1.644 -0.323; F -1.268 1.122 -0.227; F 0.053 -0.041 1.705; O -0.187 0.017 -2.252; H -0.421 -0.870 -2.541; H -0.921 0.591 -2.488"}}, {"species": "GeF4", "name": "germanium tetrafluoride", "formula": "F4Ge", "spin": "singlet", "starts_relaxed": {"by the learned potential": 16, "by DFT, until clearly higher": 3}, "in_PBE0-D3(BJ)": {"bonds_to_the_centre": [{"ligand": "F", "count": 4, "distances_Å": {"Ge–F": 1.686}, "bond_order": 0.72, "relaxed_force_constant_N_per_m": 540, "ligand's_intrinsic_charge_e": -0.51}], "angles_degrees": {"F–Ge–F": [109]}, "centre's_charge_e": {"intrinsic": 2.05, "Bader": 2.73}, "dipole_moment_D": 0.0, "highest_filled_level_eV": -12.75, "orbital_gap_eV": 10.66, "zero_point_energy_kJ_per_mol": 25.7, "entropy_at_298_K_J_per_mol_K": 303, "strongest_harmonic_infrared_bands_[cm⁻¹,km/mol]": [[265, 124], [795, 334]], "atoms_Å": "Ge 0.000 0.000 0.000; F 1.228 -0.919 -0.701; F 0.504 1.603 0.133; F -0.352 -0.608 1.533; F -1.380 -0.076 -0.965"}}, {"species": "H2O", "name": "water", "formula": "H2O", "smiles": "O", "spin": "singlet"}], "run_times": ["search over shapes, conformers and spins, with the learned potential OrbMol-v2, 3 runs (3 to 8 atoms): 13 to 81 s each on 4 vCPUs (AMD EPYC).", "PBE0-D3(BJ) relaxations and vibrations, in the DFT code, 3 runs (3 to 8 atoms): 7 to 348 s each on 4 vCPUs (AMD EPYC).", "single points in four functionals, with PBE0's charges and bond orders, in the DFT code, 3 runs (3 to 8 atoms): 13 to 69 s each on 4 vCPUs (AMD EPYC).", "CCSD(T) in a triple-zeta basis, and MP2 in a quadruple-zeta one, in the DFT code, 2 runs (5 to 8 atoms): 12 to 56 s each on 8 vCPUs (AMD EPYC).", "CCSD(T) in a triple-zeta basis, and MP2 in a quadruple-zeta one, in the DFT code (3 atoms): 3 s on 4 vCPUs (AMD EPYC).", "PBE0-D3(BJ) single points of the two unrelaxed fragments, in the DFT code (5 atoms): 7 s on 4 vCPUs (AMD EPYC)."]}